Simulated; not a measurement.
{"material": "amorphous SiO₂/largely crystalline HfO₂ with an oxide layer of 50% Nb and 50% Tl", "family": "dipole layers between amorphous silica and largely crystalline hafnia", "design": {"dopant": "Nb", "codopant": "Tl", "share": 50}, "added_cations_1e14_per_cm2": {"Nb": 3.63, "Tl": 3.63}, "method": "Learned potentials made this structure. NEP89 quenched the two films, and PET-MAD relaxed them, and then, with every mass set to 25 u, melted the middle of the stack at 5000 K, held it at 3200 K for 4.5 ps, cooled it to 1400 K in 9 ps and then to 100 K, and relaxed it. r²SCAN at 500 eV (PAW, Γ point, dipole correction) then relaxed it for up to 12 steps, towards 0.12 eV/Å. Atoms tagged 0 stayed where the potentials put them, and those tagged 2 moved as one body. The undoped stacks' and crystalline oxides' values were calculated beforehand in the DFT code, with the same PAW files. A threshold shift is the vacuum step of a blank, which is the same stack with a layer of HfO₂, less this stack's.", "check_against_measurements": "This method missed its check: for six elements, differences between mean shifts were 0.32 V off, where 0.25 was allowed and predicting no change gives 0.44. That supports a large change's direction, and not its size. The other quantities are unchecked. No measured shift was compared for Nb. No measured shift was compared for Tl.", "limits": "There is no silicon channel, gate metal or fixed charge, and the layer was put at the interface by hand. The potentials have no explicit long-range electrostatics. PET-MAD's energies favour large dipoles more than r²SCAN's do, so it probably exaggerates differences between layers. The slab's free faces can set its gap. The melt's height is fixed by an assumed volume for each oxide, which the added thickness mostly repeats.", "note": "This is one small glass. Its step scatters from glass to glass by 0.6 to 1.2 V, depending on the layer, so only the mean of many is a prediction. A state's shares are as the DFT code divides it among the atoms, and another division would give other shares.", "zero_of_the_shifts": "The blank only adds HfO₂ to HfO₂, which should shift nothing, yet its vacuum step lies 0.26 ± 0.05 V from that of the stack with no layer, for an unknown cause. So the zero of these shifts is unsure by about that much, and those from the blank were mostly more negative than the measured ones.", "threshold_shift_of_all_cells_V": {"mean": -0.577, "standard_error": 0.077, "cells": 125, "mean_from_the_stack_with_no_layer": -0.313}, "r2SCAN": {"vacuum_step_hafnia_less_silica_eV": -0.609, "slab_gap_eV": 3.553, "highest_filled_state_shares": {"O": 0.67, "Si": 0.0, "Hf": 0.04, "Nb": 0.02, "Tl": 0.28}, "lowest_empty_state_shares": {"O": 0.33, "Si": 0.01, "Hf": 0.05, "Nb": 0.6, "Tl": 0.02}, "threshold_shift_V": -0.657, "largest_force_left_eV_per_angstrom": 0.061, "dopants": {"Nb": {"effective_coordination_number": 4.12, "oxygen_bond_angstrom": 1.881, "share_of_its_oxygens_on_Si": 0.35, "share_of_its_oxygens_on_Hf": 0.41}, "Tl": {"effective_coordination_number": 3.62, "oxygen_bond_angstrom": 2.674, "share_of_its_oxygens_on_Si": 0.2, "share_of_its_oxygens_on_Hf": 0.6}}, "Si_O_Si_bridges": 45, "oxygens_on_one_Si": 6, "O_O_bonds": 0}, "structure_from_the_learned_potentials": {"cell_angstrom": [10.5, 10.5, 30.0], "elements": "O O Si O O O O O O Si Si O Si Si Si O O O Si O O O Si O O O Si Si O O Si O O O Si O Si O O Si O O O O O Si O Si O Si Si O O Si Si Si O O O O O Si O O O O Si Si O O O O Hf O O Hf Hf O O Hf O O O Hf O O O O O O O O O Hf O O O Hf Hf O O Hf O Hf O O Hf O Hf O Hf O O O Hf O Hf Hf O O O O O Hf Hf O Hf Hf Hf Hf O O O O O O Hf O O O O Hf O O Nb O O O O Tl Nb Tl O O O O Nb O O O Tl Nb O Tl", "tags": "01111011100000101111101111100001011011100010001001100011011011101101010121122121111122211211222211222111122221212111122222112112111111221122222211111111111111111111", "positions_angstrom": [[4.499, 5.243, 8.314], [1.873, 2.452, 10.039], [6.561, 3.736, 11.615], [6.012, 7.86, 12.501], [3.354, 8.526, 12.17], [5.368, 9.921, 8.144], [6.361, 5.152, 12.424], [9.772, 9.763, 11.996], [0.05, 5.98, 10.343], [0.792, 3.009, 8.965], [7.914, 2.068, 6.69], [8.447, 5.785, 8.824], [2.76, 0.124, 5.95], [0.438, 2.083, 6.18], [9.086, 6.627, 9.985], [2.792, 8.955, 5.537], [2.651, 4.65, 16.708], [9.442, 8.199, 9.805], [0.441, 5.908, 11.924], [8.055, 6.631, 11.239], [1.336, 8.884, 10.499], [0.823, 3.657, 5.795], [4.782, 8.869, 12.884], [6.127, 0.974, 10.154], [5.492, 3.895, 16.776], [5.027, 10.394, 12.348], [1.684, 1.97, 11.592], [3.788, 9.513, 8.338], [1.086, 4.467, 8.246], [6.609, 2.054, 5.685], [2.963, 7.455, 6.367], [5.556, 6.576, 10.306], [4.731, 3.863, 6.06], [5.617, 2.533, 12.171], [4.931, 5.138, 9.86], [4.02, 1.155, 5.532], [3.112, 4.52, 12.449], [7.389, 2.228, 14.702], [4.557, 8.729, 14.455], [8.201, 5.135, 7.367], [9.337, 1.757, 5.937], [6.716, 5.608, 6.798], [10.078, 4.612, 12.384], [8.079, 3.522, 7.394], [2.84, 0.066, 7.569], [6.01, 0.874, 8.56], [6.134, 4.047, 10.067], [5.057, 2.26, 6.218], [9.622, 5.495, 6.596], [9.662, 3.298, 11.471], [6.041, 0.997, 11.758], [3.342, 8.028, 7.844], [1.396, 0.926, 5.49], [5.08, 5.308, 6.785], [2.647, 9.562, 11.143], [6.492, 6.599, 11.635], [7.493, 1.018, 7.881], [2.225, 0.477, 11.818], [2.497, 3.022, 12.503], [1.676, 6.366, 6.384], [3.828, 4.745, 10.996], [7.688, 0.763, 14.057], [9.949, 3.285, 9.866], [4.261, 6.503, 5.987], [3.632, 9.769, 9.91], [8.08, 3.214, 11.66], [0.707, 5.04, 6.734], [10.367, 8.642, 11.069], [0.707, 1.94, 7.762], [1.94, 5.661, 12.423], [5.08, 1.998, 7.831], [7.467, 0.725, 12.448], [9.08, 4.759, 22.971], [3.77, 7.878, 18.91], [6.679, 10.172, 14.687], [3.828, 2.172, 24.077], [7.328, 2.173, 24.079], [5.695, 1.063, 16.728], [5.578, 6.121, 24.452], [2.112, 8.904, 19.322], [2.066, 10.276, 20.909], [5.8, 7.573, 20.327], [0.751, 7.653, 18.673], [7.439, 1.07, 20.302], [0.324, 8.895, 22.695], [9.081, 3.316, 24.501], [3.828, 8.894, 22.692], [5.542, 2.374, 20.525], [9.026, 4.945, 20.814], [3.832, 6.173, 22.493], [7.167, 2.566, 18.706], [3.796, 2.542, 18.589], [7.323, 8.893, 22.694], [9.073, 10.007, 22.978], [7.326, 6.174, 22.493], [9.074, 0.873, 24.451], [9.326, 2.263, 19.909], [0.323, 6.457, 20.279], [5.576, 10.011, 22.981], [7.333, 3.644, 22.685], [2.077, 3.314, 24.495], [0.368, 0.994, 20.323], [5.48, 10.349, 20.881], [5.528, 3.859, 19.087], [5.547, 5.042, 20.84], [0.329, 6.175, 22.492], [5.581, 4.761, 22.97], [5.577, 0.876, 24.458], [0.325, 7.418, 24.081], [9.144, 10.434, 20.864], [3.827, 7.419, 24.081], [9.213, 0.335, 14.382], [9.072, 8.562, 24.506], [8.614, 3.754, 16.881], [8.939, 3.956, 18.892], [3.87, 5.088, 18.909], [7.44, 6.384, 20.466], [0.327, 2.171, 24.075], [2.076, 6.119, 24.448], [3.831, 3.643, 22.683], [2.077, 0.872, 24.448], [0.324, 0.924, 22.492], [7.24, 5.174, 18.845], [3.831, 1.324, 20.469], [7.323, 7.418, 24.082], [9.034, 7.456, 20.188], [2.108, 3.943, 18.88], [2.076, 10.006, 22.976], [5.458, 9.169, 19.178], [3.823, 6.426, 20.402], [2.066, 7.56, 20.836], [7.182, 10.173, 18.989], [1.966, 2.351, 20.338], [1.097, 9.208, 14.558], [3.834, 0.924, 22.494], [2.076, 8.562, 24.504], [2.687, 1.158, 17.462], [8.594, 0.989, 16.903], [7.324, 0.924, 22.495], [0.329, 3.644, 22.681], [5.574, 8.565, 24.51], [2.08, 4.758, 22.97], [9.077, 6.121, 24.45], [5.579, 3.318, 24.496], [9.961, 9.135, 13.896], [3.899, 4.659, 13.872], [0.252, 4.906, 18.824], [0.109, 2.095, 12.031], [0.031, 7.459, 12.32], [9.142, 8.954, 17.664], [3.924, 3.884, 15.715], [0.096, 2.856, 15.384], [3.262, 2.185, 15.708], [3.326, 10.067, 16.367], [5.801, 8.694, 17.162], [1.09, 0.085, 18.558], [7.39, 2.217, 16.673], [2.09, 5.055, 20.733], [1.248, 2.544, 17.667], [3.773, 10.476, 18.926], [2.452, 7.565, 15.669], [5.197, 9.913, 15.946], [9.027, 7.846, 14.737], [7.354, 6.284, 15.583]]}, "structure_after_r2SCAN": {"cell_angstrom": [10.5, 10.5, 30.0], "elements": "O O Si O O O O O O Si Si O Si Si Si O O O Si O O O Si O O O Si Si O O Si O O O Si O Si O O Si O O O O O Si O Si O Si Si O O Si Si Si O O O O O Si O O O O Si Si O O O O Hf O O Hf Hf O O Hf O O O Hf O O O O O O O O O Hf O O O Hf Hf O O Hf O Hf O O Hf O Hf O Hf O O O Hf O Hf Hf O O O O O Hf Hf O Hf Hf Hf Hf O O O O O O Hf O O O O Hf O O Nb O O O O Tl Nb Tl O O O O Nb O O O Tl Nb O Tl", "tags": "01111011100000101111101111100001011011100010001001100011011011101101010121122121111122211211222211222111122221212111122222112112111111221122222211111111111111111111", "positions_angstrom": [[4.499, 5.243, 8.314], [1.879, 2.462, 10.035], [6.559, 3.741, 11.605], [5.964, 7.818, 12.613], [3.368, 8.56, 12.227], [5.368, 9.921, 8.144], [6.349, 5.143, 12.428], [9.75, 9.782, 12.035], [0.007, 5.98, 10.351], [0.792, 3.009, 8.965], [7.914, 2.068, 6.69], [8.447, 5.785, 8.824], [2.76, 0.124, 5.95], [0.438, 2.083, 6.18], [9.052, 6.644, 9.997], [2.792, 8.955, 5.537], [2.655, 4.971, 16.71], [9.431, 8.213, 9.843], [0.402, 5.913, 11.928], [8.001, 6.663, 11.234], [1.327, 8.871, 10.572], [0.823, 3.657, 5.795], [4.781, 8.909, 12.964], [6.165, 0.963, 10.154], [5.486, 4.178, 16.802], [5.098, 10.379, 12.334], [1.697, 1.988, 11.595], [3.788, 9.513, 8.338], [1.086, 4.467, 8.246], [6.609, 2.054, 5.685], [2.963, 7.455, 6.367], [5.509, 6.598, 10.344], [4.731, 3.863, 6.06], [5.619, 2.532, 12.149], [4.914, 5.155, 9.869], [4.02, 1.155, 5.532], [3.092, 4.558, 12.442], [7.446, 2.405, 14.72], [4.562, 8.904, 14.547], [8.201, 5.135, 7.367], [9.337, 1.757, 5.937], [6.716, 5.608, 6.798], [10.063, 4.6, 12.38], [8.079, 3.522, 7.394], [2.84, 0.066, 7.569], [6.01, 0.874, 8.56], [6.125, 4.075, 10.063], [5.057, 2.26, 6.218], [9.622, 5.495, 6.596], [9.66, 3.29, 11.458], [6.092, 1.004, 11.767], [3.342, 8.028, 7.844], [1.396, 0.926, 5.49], [5.08, 5.308, 6.785], [2.652, 9.562, 11.174], [6.45, 6.604, 11.673], [7.493, 1.018, 7.881], [2.261, 0.502, 11.814], [2.499, 3.051, 12.506], [1.676, 6.366, 6.384], [3.8, 4.748, 10.981], [7.717, 0.911, 14.123], [9.944, 3.274, 9.85], [4.261, 6.503, 5.987], [3.612, 9.74, 9.911], [8.076, 3.223, 11.624], [0.707, 5.04, 6.734], [10.346, 8.645, 11.124], [0.707, 1.94, 7.762], [1.911, 5.682, 12.389], [5.08, 1.998, 7.831], [7.508, 0.801, 12.506], [9.041, 5.205, 23.038], [3.728, 8.274, 19.005], [6.658, 10.374, 14.757], [3.79, 2.618, 24.143], [7.29, 2.619, 24.145], [5.704, 1.353, 16.741], [5.539, 6.567, 24.518], [2.071, 9.292, 19.422], [2.028, 10.703, 20.982], [5.784, 7.982, 20.384], [0.74, 8.023, 18.732], [7.411, 1.478, 20.352], [0.286, 9.341, 22.762], [9.042, 3.763, 24.567], [3.789, 9.341, 22.758], [5.509, 2.793, 20.578], [8.99, 5.35, 20.867], [3.793, 6.619, 22.559], [7.13, 2.931, 18.734], [3.76, 2.912, 18.641], [7.284, 9.34, 22.76], [9.034, 10.453, 23.045], [7.287, 6.621, 22.559], [9.035, 1.319, 24.517], [9.29, 2.673, 19.954], [0.28, 6.844, 20.335], [5.537, 10.457, 23.048], [7.294, 4.09, 22.751], [2.038, 3.76, 24.561], [0.329, 1.408, 20.385], [5.434, 10.768, 20.942], [5.499, 4.245, 19.122], [5.504, 5.455, 20.892], [0.29, 6.621, 22.558], [5.542, 5.207, 23.036], [5.538, 1.322, 24.524], [0.286, 7.864, 24.148], [9.108, 10.858, 20.926], [3.788, 7.865, 24.148], [9.222, 0.427, 14.47], [9.034, 9.009, 24.572], [8.598, 4.093, 16.912], [8.898, 4.347, 18.916], [3.844, 5.478, 18.947], [7.404, 6.772, 20.522], [0.288, 2.618, 24.141], [2.037, 6.565, 24.514], [3.792, 4.089, 22.749], [2.038, 1.318, 24.514], [0.286, 1.37, 22.558], [7.201, 5.55, 18.894], [3.799, 1.734, 20.534], [7.284, 7.865, 24.149], [8.995, 7.848, 20.228], [2.079, 4.33, 18.915], [2.037, 10.452, 23.042], [5.42, 9.572, 19.255], [3.789, 6.809, 20.461], [2.012, 7.967, 20.929], [7.142, 10.573, 19.055], [1.931, 2.759, 20.376], [1.065, 9.205, 14.566], [3.795, 1.37, 22.56], [2.037, 9.008, 24.57], [2.642, 1.503, 17.537], [8.621, 1.353, 16.992], [7.285, 1.371, 22.561], [0.29, 4.09, 22.747], [5.535, 9.012, 24.576], [2.041, 5.204, 23.036], [9.038, 6.567, 24.516], [5.54, 3.765, 24.562], [9.917, 9.21, 13.946], [3.88, 4.775, 13.849], [0.221, 5.282, 18.876], [0.117, 2.095, 12.011], [-0.03, 7.445, 12.348], [9.093, 9.322, 17.734], [3.918, 4.158, 15.739], [0.092, 3.216, 15.44], [3.233, 2.476, 15.777], [3.281, 10.395, 16.432], [5.752, 9.027, 17.254], [1.034, 0.462, 18.638], [7.393, 2.54, 16.699], [2.063, 5.465, 20.776], [1.22, 2.918, 17.71], [3.727, 10.861, 19.002], [2.434, 7.824, 16.003], [5.147, 10.209, 15.998], [8.948, 7.941, 14.784], [7.01, 6.777, 15.581]]}, "run_times": ["melt and quench of 2 cells with the learned potential PET-MAD, 64 runs (164 atoms): 2,164 to 11,485 s each on 4 vCPUs (AMD EPYC, Intel Xeon).", "r²SCAN relaxation, 126 runs (164 atoms): 118 to 1,470 s each on 16 vCPUs (AMD EPYC, Intel Xeon).", "HSE06 single point, 4 runs (164 atoms): 446 to 1,003 s each on 16 vCPUs (AMD EPYC, Intel Xeon)."]}